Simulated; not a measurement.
{"formula": "C16H18CdN12O2S2", "space_group": "P-1", "property": "Bader charges", "method": {"name": "r²SCAN+rVV10, with Bader's analysis of the density", "program": "our DFT code", "known_error": "In our tests on over 100 crystals, our DFT code's and VASP's mean charges of an element differed by 0.01 e in the median, and by about 0.3 e at most, in perchlorates, where our DFT code's match a calculation with all the electrons."}, "notes": ["Sites are numbered by element in the order of the structure's list, and are given only where an element's atoms differ by 0.05 e or more.", "A Bader charge is not an oxidation state: in a salt it's usually smaller, and in an alloy it also counts how the atoms share the space.", "Our own script averages the atoms' charges, and gives any maximum of the density on a bond between two like atoms of a non-metal or metalloid to those atoms.", "The remaining notes are on the crystal's structure and ground state.", "In a crystal of molecules, the gap in r²SCAN+rVV10 was typically 35 to 45% narrower than by G₀W₀ in our tests."], "structure": {"cell": {"a": 7.255, "b": 7.486, "c": 11.144, "alpha": 106.61, "beta": 94.55, "gamma": 110.99}, "sites": [["Cd", "1a", 0, 0, 0], ["C", "2i", 0.1308, 0.9982, 0.2855], ["C", "2i", 0.1781, 0.644, 0.9042], ["C", "2i", 0.184, 0.8713, 0.5115], ["C", "2i", 0.2501, 0.8318, 0.6186], ["C", "2i", 0.2629, 0.3142, 0.4053], ["C", "2i", 0.2825, 0.0671, 0.5112], ["C", "2i", 0.4048, 0.9821, 0.7151], ["C", "2i", 0.4964, 0.1757, 0.7029], ["O", "2i", 0.3123, 0.2243, 0.9811], ["N", "2i", 0.112, 0.1073, 0.2158], ["N", "2i", 0.1173, 0.7448, 0.9783], ["N", "2i", 0.1948, 0.3078, 0.2914], ["N", "2i", 0.226, 0.1226, 0.4063], ["N", "2i", 0.3468, 0.6719, 0.2086], ["N", "2i", 0.432, 0.2164, 0.6011], ["H", "2i", 0.0629, 0.7561, 0.434], ["H", "2i", 0.0809, 0.835, 0.2524], ["H", "2i", 0.1784, 0.683, 0.6271], ["H", "2i", 0.3026, 0.3138, 0.9344], ["H", "2i", 0.278, 0.5397, 0.2261], ["H", "2i", 0.2872, 0.6947, 0.1323], ["H", "2i", 0.3356, 0.4487, 0.4884], ["H", "2i", 0.4196, 0.3105, 0.0563], ["H", "2i", 0.4559, 0.9544, 0.7994], ["S", "2i", 0.2676, 0.5048, 0.8054]], "relaxed_in": "r²SCAN+rVV10", "starting_structure": "a measured one from the Crystallography Open Database"}, "values": {"mean_charges_e": {"Cd": 1.39, "C": 0.59, "O": -1.21, "N": -1.17, "H": 0.3, "S": 0.13}, "charges_of_unlike_sites_e": {"C1": 1.08, "C2": 0.54, "C3": 0.0, "C4": -0.03, "C5": 1.07, "C6": 0.94, "C7": -0.02, "C8": 1.1, "N1": -0.82, "N2": -1.42, "N3": -0.76, "N4": -1.38, "N5": -1.33, "N6": -1.31, "H1": 0.07, "H2": 0.18, "H3": 0.07, "H4": 0.59, "H5": 0.5, "H6": 0.46, "H7": 0.16, "H8": 0.6, "H9": 0.08}, "mean_basin_volumes_Å3": {"Cd": 14.8, "C": 9.3, "O": 18.8, "N": 15.1, "H": 4.7, "S": 29.9}}, "ground_state": {"method": "r²SCAN+rVV10", "program": "our DFT code", "energy_above_hull_meV_per_atom": 199, "magnetic_order": "none"}, "notes_on_the_results": {"notes": ["The remaining notes are on the crystal's structure and ground state.", "Its volume ends 6% smaller than in the measured structure from which it began. The calculation leaves out thermal and zero-point expansion."]}, "run_times": {"this_property": ["Our DFT code, r²SCAN+rVV10 single point with Bader charges (51 atoms, 75 k-points): 33 s on 16 vCPUs (AMD EPYC)."]}}